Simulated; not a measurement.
{"formula": "CsNa3Hg4F12", "space_group": "Im-3", "property": "effective masses", "method": {"name": "r²SCAN without spin–orbit coupling or phonons, as the bare bands' conductivity masses, averaged over each edge's carriers at 300 K", "program": "The DFT code and BoltzTraP2 26.3.1", "known_error": "In our tests against HSE06 with spin–orbit coupling, r²SCAN's mean masses were 8% off for the electrons of 12 semiconductors and 13% off for the holes of nine, which were mostly too light."}, "notes": ["The distance to the next band is the least at one k-point, among the states within 0.1 eV of the edge.", "Spin–orbit coupling on its heavy atoms can change the masses markedly.", "The remaining notes are on the crystal's structure and ground state.", "The gap of a halide in r²SCAN is typically 25 to 35% too narrow, by our tests.", "With spin–orbit coupling a gap in r²SCAN is usually too narrow, so it needn't be nearer the real one than the gap without."], "structure": {"cell": {"a": 8.639}, "sites": [["Cs", "2a", 0, 0, 0], ["Na", "6b", 0, 0.5, 0.5], ["Hg", "8c", 0.25, 0.25, 0.25], ["F", "24g", 0, 0.1829, 0.314]], "relaxed_in": "r²SCAN", "starting_structure": "a calculated one from the Alexandria database"}, "values": {"electron_mass_mₑ": 0.48, "electron_density_of_states_mass_mₑ": 0.47, "effective_density_of_conduction_states_at_300_K_per_cm3": 8.1e+18, "conduction_bottom_at": "Γ", "distance_to_the_next_conduction_band_eV": 3.04, "hole_mass_mₑ": 1.5, "hole_density_of_states_mass_mₑ": 6.1, "effective_density_of_valence_states_at_300_K_per_cm3": 3.8e+20, "valence_top_at": "H", "distance_to_the_next_valence_band_eV": 0.0}, "ground_state": {"method": "r²SCAN", "program": "dft", "energy_above_hull_meV_per_atom": 38, "magnetic_order": "none"}, "notes_on_the_results": {"notes": ["Two bands meet at the valence top, to within 5 meV."]}, "run_times": {"this_property": ["r²SCAN single point with band energies (20 atoms, 3×3×3 k-mesh, bands at 18 k-points): 22 s on 4 vCPUs (Intel Xeon).", "r²SCAN single point with band energies, 5 runs (20 atoms, 3×3×3 k-mesh): from 12 s (bands at 252 k-points) to 32 s (bands at 320 k-points) on 16 vCPUs, summing to 94 s.", "BoltzTraP2, band interpolation and Boltzmann transport (20 atoms, 4 bands, 456 irreducible k-points): 8 s on 4 vCPUs (Intel Xeon).", "Together these used 27 vCPU-minutes."]}}